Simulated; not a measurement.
{"formula": "LaZn2InAl", "space_group": "I-4m2", "property": "surface energy and work function", "of": {"face": "(0 0 1)", "terminations": ["half a plane of Zn, with La at 1.22 Å beneath it as cut", "half a plane of Zn, with InAl at 1.60 Å beneath it as cut"]}, "method": {"name": "r²SCAN on a slab", "program": "dft", "known_error": "In our r²SCAN tests, work functions were 0.2 eV too low on average and up to 0.7 (37 faces of 16 crystals), and five elements' mean surface energies within 21% of measurement; compounds' are untested."}, "notes": ["The surface stress is rough: in our test on one face of a metal, it went from 0.8 to 1.9 N/m with the mesh and the thickness.", "The cut leaves half of one plane on each side, and a face that ends in a whole plane can have very different values.", "The cut breaks 10.6 La–Al (3.55 Å), 10.6 La–In (3.55 Å), 10.6 La–Zn (3.30 Å), 5.3 Zn–Al (2.69 Å), 5.3 Zn–In (2.69 Å) and 2.7 Zn–Zn (2.43 Å) bonds per nm², for the two new faces together.", "The slab's two sides differ, so its energy and stress are their means, and any pair of numbers is in the order of the terminations.", "The slab is bare and stoichiometric. A learned potential (PET-OMat) chose its cut and starting positions, from which r²SCAN relaxed it, with its middle held. A reconstruction may have been missed, and no other thickness was tried."], "structure": {"cell": {"a": 4.336, "c": 11.247}, "sites": [["La", "2a", 0, 0, 0], ["Zn", "4e", 0, 0, 0.3919], ["In", "2c", 0, 0.5, 0.25], ["Al", "2d", 0, 0.5, 0.75]], "relaxed_in": "r²SCAN", "starting_structure": "a calculated one from the Open Quantum Materials Database", "slab": {"atoms": 30, "thickness_A": 16.9, "surface_cell": {"a": 6.13, "b": 6.13, "gamma": 90.0}}}, "values": {"mean_surface_energy_J_per_m2": 1.49, "work_function_eV": [3.7, 4.5], "mean_tensile_surface_stress_averaged_over_directions_N_per_m": 0.9, "outer_atoms_move_out_from_slab_middle_A": [{"Zn": -0.06}, {"Zn": -0.29}]}, "ground_state": {"method": "r²SCAN", "program": "dft", "energy_above_hull_meV_per_atom": 16, "magnetic_order": "none"}, "notes_on_the_results": {"notes": ["Another cut of this face gives 1.4 J/m², as the mean of its two sides.", "Another cut of this face gives 1.55 J/m²."]}, "run_times": {"this_property": ["The learned potential PET-OMat, first guess at the structure, which DFT may not use (5 atoms): 9 s on 4 vCPUs (Intel Xeon).", "The learned potential PET-OMat, screening and relaxations of candidate slabs, 3 runs (at most 112 atoms): from 32 s (1 face) to 2.5 min (12 faces) on 16 vCPUs, summing to 3.8 min.", "r²SCAN relaxation in a fixed cell, 6 runs (cell with vacuum): from 42 s (15 atoms, 81 k-points, 4 steps) to 3.5 min (40 atoms, 27 k-points, 5 steps) on 16 vCPUs (Intel Xeon), summing to 9.6 min.", "r²SCAN single point, 8 runs: from 35 s (15 atoms, 169 k-points, cell with vacuum) to 3.1 min (40 atoms, 65 k-points, cell with vacuum) on 16 vCPUs (Intel Xeon), summing to 11 min.", "r²SCAN single point, 3 runs (5 atoms): from 60 s (2,028 k-points) to 1.9 min (2,025 k-points) on 4 vCPUs (Intel Xeon), summing to 4.3 min.", "Together these used 6.7 vCPU-hours.", "These runs were for 6 cuts of its faces together."]}}